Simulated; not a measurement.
{"formula": "HgCdS2", "space_group": "P2_1/m", "property": "band gap under pressure", "method": {"name": "r²SCAN+rVV10, from cells of slightly less and more volume with the shape and atoms relaxed, at 0 K", "program": "dft", "known_error": "In our tests of r²SCAN on nine mostly stiff crystals without moments, the gap's dE/d ln V was on average 1.0 eV from the measured one and its dE/dP 7 meV per GPa, though a soft crystal's error per GPa can be many times that."}, "notes": ["Its molecules, chains or layers are only weakly bound to one another, so the modulus, and any slope per GPa, is rough.", "The slopes leave out spin–orbit coupling, which can change them.", "The remaining notes are on the crystal's structure and ground state.", "Without spin–orbit coupling, a narrow gap in r²SCAN+rVV10 of a compound of Sb, Te, Hg or Tl can be too wide as well as too narrow."], "caution": "Some of these results are doubtful; see the notes after them.", "structure": {"cell": {"a": 6.265, "b": 3.986, "c": 7.784, "beta": 94.04}, "sites": [["Hg", "2e", -0.0606, 0.25, 0.2155], ["Cd", "2e", 0.5455, 0.25, 0.7134], ["S", "2e", 0.2573, 0.25, 0.9148], ["S", "2e", 0.2679, 0.25, 0.406]], "relaxed_in": "r²SCAN+rVV10", "starting_structure": "a calculated one from the Alexandria database"}, "values": {"gap_slope_with_pressure_meV_per_GPa": 27.1, "gap_slope_with_log_volume_eV": -0.43, "least_direct_gap_slope_with_log_volume_eV": -0.43, "hydrostatic_bulk_modulus_GPa": 15.7}, "ground_state": {"method": "r²SCAN+rVV10", "program": "dft", "energy_above_hull_meV_per_atom": 104, "band_gap_eV": 0.89, "band_gap_with_spin_orbit_eV": 0.89, "magnetic_order": "none"}, "notes_on_the_results": {"notes": ["With 2% less and more volume (steps of 0.02 in ln V), and the shape and atoms relaxed, the pressure changes by +0.34 and −0.29 GPa, which is a bulk modulus of 15.7 GPa. Each 1% of volume changes a by 0.03%, b by 0.32% and c by 0.66%, and the angles too.", "The r²SCAN+rVV10 gap changes by +12 meV when squeezed and by −5 meV when stretched, so dE/d ln V is −0.43 eV and dE/dP is 27.1 meV per GPa. The two sides differ, so that slope is rough.", "The gap stays direct, so the least direct gap has nearly the same slope.", "In this method a strain lowers the structure's energy, so it is mechanically unstable, and these results are for it with its symmetry kept.", "A slope of under 1 eV in the volume is within the method's error, so even its sign is unsure.", "The remaining notes are on the crystal's structure and ground state.", "The crystal's relaxation moved far from the starting structure.", "Another structure of this formula, one built by analogy in space group P-4m2, lies 78 meV per atom below the crystal."]}, "run_times": {"this_property": ["r²SCAN+rVV10 relaxation in a fixed cell, 9 runs (8 atoms, 200 k-points): from 7 s (4 steps) to 36 s (5 steps) on 16 vCPUs, summing to 3.2 min.", "r²SCAN+rVV10 single point with band energies, 2 runs (8 atoms, 120 k-points, bands at 55 k-points): 18 to 19 s each on 4 vCPUs (Intel Xeon).", "r²SCAN+rVV10 single point with band energies (8 atoms, 120 k-points, bands at 55 k-points): 11 s on 16 vCPUs (Intel Xeon).", "Together these used 57 vCPU-minutes."]}}